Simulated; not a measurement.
{"formula": "KLi2AcBi2", "space_group": "P-3m1", "property": "refractive index and optical absorption", "method": {"name": "r²SCAN+rVV10 by independent particles, moved to HSE06's gap, without excitons, local fields, phonons or spin–orbit coupling", "program": "dft", "known_error": "In our test on PbTe, whose gap spin–orbit coupling nearly closes, this method falsely made it a solar cell of 28% efficiency."}, "notes": ["The onsets share the error of HSE06's gap. In our tests on 56 compounds of Tl, Pb or Bi, HSE06 without spin–orbit coupling missed the measured gap by 0.5 eV on average, and was usually too wide.", "The remaining notes are on the crystal's structure and ground state.", "Without spin–orbit coupling, the gap in r²SCAN+rVV10 of a compound of Pb, Bi or Po can be far wider than the real one, as it is in PbTe and Bi₂Te₃.", "With spin–orbit coupling a gap in r²SCAN+rVV10 is usually too narrow, so it needn't be nearer the real one than the gap without."], "caution": "Some of these results are doubtful; see the notes after them.", "values": {"refractive_index_at_long_wavelengths": 3.25, "electronic_permittivity": 10.6, "refractive_index_at_589_nm": 4.13, "refractive_index_at_589_nm_by_polarisation": {"across c": 4.52, "along c": 3.22}, "birefringence_at_long_wavelengths": 0.044, "birefringence_at_589_nm": 1.299, "abbe_number": null, "onset_of_direct_absorption_at_1_per_μm_eV": 1.49, "onset_above_band_gap_eV": 0.44, "onset_of_direct_absorption_at_10_per_μm_eV": 1.62, "direct_absorption_at_589_nm_per_μm": 49, "efficiency_of_an_ideal_solar_cell_0.5_μm_thick_by_direct_absorption_percent": 20.6}, "structure": {"cell": {"a": 4.893, "c": 9.051}, "sites": [["K", "1a", 0, 0, 0], ["Li", "2d", "1/3", "2/3", 0.237], ["Ac", "1b", 0, 0, 0.5], ["Bi", "2d", "1/3", "2/3", 0.7263]], "relaxed_in": "r²SCAN+rVV10", "starting_structure": "a calculated one from the Alexandria database"}, "ground_state": {"method": "r²SCAN+rVV10", "program": "dft", "energy_above_hull_meV_per_atom": 0, "magnetic_order": "none"}, "notes_on_the_results": {"notes": ["Spin–orbit coupling takes much of HSE06's gap, so this spectrum, which lacks it, may be far from the real one.", "Every transition is moved up by 0.04 eV, which makes the least direct gap 1.39 eV, as in HSE06. The band gap in HSE06 is 1.05 eV, and without phonons nothing is absorbed between the two.", "The transition across r²SCAN+rVV10's least direct gap, at Γ, is allowed: its Kane energy 2|p|²/m is 2.21 eV, as a mean over polarisations (3.3 across c and 0.00 along c). That is summed over the 2 transitions within about 0.03 eV of the lowest. Another strong transition lies only 0.13 eV higher, and isn't counted.", "The polarisations' onsets lie close together: their spread, from where one reaches 1 per μm to where all do, is 0.02 eV.", "Up to 8 eV, the mean ε₂, smoothed by 0.1 eV, has peaks of 17 at 2.1 eV and 14 at 3.7 eV.", "Light of 589 nm lies above the direct gap, so the index there is the real part of a complex one, which we haven't tested and which can change fast with the wavelength. The mean index doesn't rise from 656 nm to 486, where it is 4.76 and 2.58, so it has no Abbe number.", "Sunlight (AM1.5G) offers 45.6 mA/cm² above the band gap of 1.05 eV, of which a film 500 nm thick on a mirror, with no reflection at its front, absorbs 29.9 by direct transitions. With only the radiative loss of a perfect absorber with that gap, a film's efficiency would be 20.6%. With so indirect a gap a real film also absorbs with a phonon's help, as silicon does, and could be far more efficient.", "Spin–orbit coupling, which is left out, narrows the least direct gap by 0.63 eV, and may move the onsets by as much. A solar cell's efficiency could be far from this one."]}, "run_times": {"this_property": ["HSE06 single point with band energies (6 atoms, 108 k-points, bands at 3 k-points): 52 s on 16 vCPUs (Intel Xeon).", "r²SCAN+rVV10 single point with independent-particle optics, 2 runs (6 atoms, 196 k-points): 30 s (1 k-point for the optics, 23 empty bands) and 6.3 min (46 empty bands, k·p interpolation between the k-points) on 4 vCPUs (Intel Xeon).", "Together these used 41 vCPU-minutes."]}}